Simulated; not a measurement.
{"formula": "EuFe4P12", "space_group": "Im-3", "property": "Mössbauer parameters", "of": {"nucleus": "151Eu"}, "method": {"name": "r²SCAN", "program": "dft", "known_error": "In our tests its isomer shifts missed 26 measured ones by 1.3 mm/s on average, of a range of 14."}, "notes": ["The parameters are for atoms at rest. Velocities are for the γ ray of 21.54 keV.", "The isomer shift is against EuF₃, from the density at the nucleus by a straight line that is fitted to the measured shifts of 26 sites. It spreads the shifts of Eu(II) about half as widely again as they are measured. For Eu(III) it has held only in oxides and a fluoride. Beside Cl and Br, r²SCAN left that ion partly divalent, and its shift 4 mm/s too low.", "In a metal, Eu that is really trivalent or of intermediate valence can come out too nearly divalent, with a shift that is several mm/s too low.", "The remaining notes are on the crystal's structure and ground state.", "r²SCAN puts Eu's filled 4f levels too high, which narrows the gap of a compound of divalent Eu or closes it, and its volume can be 5% too small.", "r²SCAN can give a metal moments that are too large, or that the real one lacks, and can choose the wrong order."], "structure": {"cell": {"a": 7.79}, "sites": [["Eu", "2a", 0, 0, 0], ["Fe", "8c", 0.25, 0.25, 0.25], ["P", "24g", 0, 0.1496, 0.3527]], "relaxed_in": "r²SCAN", "starting_structure": "a calculated one from the Materials Project"}, "values": {"sites": {"Eu": {"isomer_shift_mm_per_s": -6.7, "quadrupole_coupling_mm_per_s": 0}}}, "ground_state": {"method": "r²SCAN", "program": "dft", "energy_above_hull_meV_per_atom": 0, "magnetic_order": "ferrimagnetic"}, "notes_on_the_results": {"notes": ["No hyperfine field is given, since in our tests at Eu and Gd its contact part was 3 to 8 times the whole measured field."]}, "run_times": {"this_property": ["r²SCAN single point with electric field gradients, 2 runs (17 atoms, spin-polarised): 24 s (8×8×8 k-mesh) and 41 s (864 k-points) on 16 vCPUs (AMD EPYC)."]}}